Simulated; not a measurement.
{"formula": "Pt6ZnSn", "space_group": "P4/mmm", "property": "Bader charges", "method": {"name": "r²SCAN, with Bader's analysis of the density", "program": "our DFT code", "known_error": "In our tests on over 100 crystals, our DFT code's and VASP's mean charges of an element differed by 0.01 e in the median, and by about 0.3 e at most, in perchlorates, where our DFT code's match a calculation with all the electrons."}, "notes": ["Sites are numbered by element in the order of the structure's list, and are given only where an element's atoms differ by 0.05 e or more.", "A Bader charge is not an oxidation state: in a salt it's usually smaller, and in an alloy it also counts how the atoms share the space.", "Our own script averages the atoms' charges, and gives any maximum of the density on a bond between two like atoms of a non-metal or metalloid to those atoms.", "Electrons between the atoms, as in an electride, count as an atom's unless the density has a maximum there.", "The values leave out spin–orbit coupling."], "values": {"mean_charges_e": {"Pt": -0.34, "Zn": 0.8, "Sn": 1.24}, "charges_of_unlike_sites_e": {"Pt1": -0.22, "Pt2": -0.47, "Pt3": -0.34}, "mean_basin_volumes_Å3": {"Pt": 16.8, "Zn": 9.8, "Sn": 13.3}}, "structure": {"cell": {"a": 3.961, "c": 7.92}, "sites": [["Pt", "1a", 0, 0, 0], ["Pt", "1b", 0, 0, 0.5], ["Pt", "4i", 0, 0.5, 0.2405], ["Zn", "1c", 0.5, 0.5, 0], ["Sn", "1d", 0.5, 0.5, 0.5]], "relaxed_in": "r²SCAN", "starting_structure": "a calculated one from the Alexandria database"}, "ground_state": {"method": "r²SCAN", "program": "our DFT code", "energy_above_hull_meV_per_atom": 3, "magnetic_order": "none"}, "run_times": {"this_property": ["Our DFT code, r²SCAN single point with Bader charges (8 atoms, 810 k-points): 30 s on 4 vCPUs (AMD EPYC)."]}}